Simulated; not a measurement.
{"formula": "La4CoZn", "space_group": "F-43m", "property": "plasma frequency and Fermi velocity", "method": {"name": "r²SCAN", "program": "The DFT code and BoltzTraP2 26.3.1", "known_error": "In our tests on 28 metals, its plasma frequencies missed the measured ones by 13% in the median and were mostly too high, most of all in the magnets Fe and FeSn, at 1.7 and 2.6 times the measured."}, "notes": ["BoltzTraP2 interpolated the bands from 45 irreducible k-points. The sums over the Fermi surface are at 300 K, without spin–orbit coupling. The plasma frequency is Drude's, unscreened. All electrons are taken to have one mean free path λ, which isn't calculated. Correlations that make electrons heavier are left out.", "The remaining notes are on the crystal's structure and ground state.", "r²SCAN puts the magnetic metals Cr, Fe and Co too low in energy beside many of their compounds, so one that has been made can seem unstable, most of all where that element is among its competing phases."], "structure": {"cell": {"a": 13.843}, "sites": [["La", "16e", 0.0977, 0.0977, 0.0977], ["La", "24f", 0.3093, 0, 0], ["La", "24g", 0.5575, 0.25, 0.25], ["Co", "16e", 0.8893, 0.8893, 0.8893], ["Zn", "16e", 0.3234, 0.3234, 0.3234]], "relaxed_in": "r²SCAN", "starting_structure": "a guess, made by putting other elements into another crystal's structure, and relaxing or resizing it with learned potentials"}, "values": {"plasma_frequency_eV": 1.37, "rms_fermi_velocity_1e5_m_per_s": 1.54, "resistivity_times_mean_free_path_1e-16_ohm_m2": 43.5}, "ground_state": {"method": "r²SCAN", "program": "dft", "energy_above_hull_meV_per_atom": 41, "magnetic_order": "none"}, "notes_on_the_results": {"notes": ["On their own k-mesh, these sums have 0.84 states per eV and atom at the Fermi level."]}, "run_times": {"this_property": ["r²SCAN single point with band energies, 5 runs (24 atoms, 4×4×4 k-mesh): from 12 s (bands at 10 k-points) to 3.7 min (bands at 320 k-points) on 16 vCPUs (AMD EPYC), summing to 7.8 min.", "BoltzTraP2, band interpolation and Boltzmann transport, 3 runs (24 atoms): from 3 s (14 bands, 10 irreducible k-points) to 4 s (15 bands, 45 irreducible k-points) on 4 vCPUs (Intel Xeon), summing to 10 s.", "Together these used 2.1 vCPU-hours."]}}